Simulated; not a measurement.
{"formula": "Sr3W2O9", "space_group": "C2/c", "property": "point defect", "of": {"defect": "N on O's site", "site": ["O", "8f", 0.158, 0.0075, 0.4061]}, "method": {"name": "r²SCAN supercell at one k-point, searched from several starting structures in PBEsol, corrected for its size, and set against HSE06's band edges", "program": "VASP 6.6.1, with our DFT code for the band edges and the permittivity, and pydefect 0.10.1 for the correction", "known_error": "Twenty-four acceptors' levels were 0.26 eV from measured ones on average, and mostly too deep; formation energies were 0.5 eV off for Schottky and Frenkel pairs, nearly all in halides, and a like calculation of neutral oxygen vacancies was 0.8 eV off."}, "notes": ["No charge more positive than +3 was calculated, though it may reach one, so a level may be missing, and the formation energy too high. Only the nearest neighbours are listed, so longer bonds may be left out. In such a compound of W, HSE06's gap may be too wide as well as too narrow, and the levels' depths err with it. The edges' error also passes into the formation energies of charged states, and of those with a shallow or localised carrier.", "The remaining notes are on the crystal's structure and ground state.", "The measured crystal that matches it was made under high pressure, and may be only metastable at normal pressure.", "In a wide-gap oxide of Ti, V, Nb, Ta, Mo or W, the gap in r²SCAN is typically 0 to 15% below the measured edge of absorption, by our tests."], "values": {"host_band_gap_eV": 4.3, "stable_charges": [3, -1], "further_charges_may_be_stable": true, "transition_levels": [{"charges": "+3/-1", "above_valence_band_eV": 2.04, "below_conduction_band_eV": 2.25}], "formation_energy_with_fermi_level_at_valence_band_top_eV": {"+3": -4.26, "+2": -2.14, "+1": 0.15, "0": 2.51, "-1": 3.92}, "formation_energy_with_fermi_level_in_mid_gap_eV": 1.77, "growth_for_these_energies": {"favours_the_defect": "most", "chemical_potentials_from_elements_at_0_K_eV": {"N": -1.03, "O": -3.65}, "in_equilibrium_with": ["the phases into which the crystal would decompose, in its place", "N₂ gas at 1000 K and 1 bar", "elemental W", "solid Sr₇W₄O₁₉ from the Materials Project"]}}, "structure": {"cell": {"a": 9.666, "b": 5.585, "c": 13.778, "beta": 103.15}, "sites": [["Sr", "4e", 0, 0.2405, 0.25], ["Sr", "8f", 0.1036, 0.2517, 0.5629], ["W", "8f", 0.1988, 0.259, 0.844], ["O", "4e", 0, 0.7472, 0.25], ["O", "8f", 0.1163, 0.2061, 0.0906], ["O", "8f", 0.1202, 0.4829, 0.9124], ["O", "8f", 0.158, 0.0075, 0.4061], ["O", "8f", 0.2441, 0.4295, 0.2614]], "relaxed_in": "r²SCAN", "starting_structure": "a measured one from the Crystallography Open Database"}, "ground_state": {"method": "r²SCAN", "program": "our DFT code", "energy_above_hull_meV_per_atom": 17, "magnetic_order": "none"}, "notes_on_the_results": {"notes": ["Charges from +3 to −1 were calculated, in a supercell of 84 atoms whose images lie 9.7 Å apart. There, at one mean-value k-point, away from Γ, VASP relaxed 15 defect structures with PBEsol, and then, with r²SCAN, the best at each charge that the defect held. A relaxation stops, often at its first step in the second functional, once it is predicted to gain under 4 meV more in the first or 8 meV in the second, and that gain is counted. One that runs out of steps may have up to 50 meV left. The size correction (after Kumagai and Oba) uses a static permittivity of 20 to 72 by axis. Of three sites it is on the one that is lowest at a charge of −1, by 0.01 and 0.07 eV in PBEsol. Its other charges were started only there, and on another site its levels may differ. Of the five sites that O has, only three were calculated.", "Aligned by the mean electrostatic potential, HSE06's valence-band top lies 0.73 eV below r²SCAN's, and its conduction-band bottom 0.36 eV above r²SCAN's, whose gap is 3.20 eV with the supercell's settings. These values leave out spin–orbit coupling, which narrows the ground state's gap by 0.07 eV. Unless it is said below, a deep level stays put while those edges move, so its depth changes by that edge's shift.", "The level (+3/−1) takes more than one electron at once (negative U), and there the charge +2 lies 0.07 eV higher, +1 lies 0.32 eV higher and 0 lies 0.63 eV higher.", "At a charge of −1, it has 1 W at 1.75 Å, where O had 1 W at 1.80 Å. At a charge of +3, it has 2 O at 1.44 Å, where O had 1 W at 1.80 Å (of which 1 W is now 2.24 Å away), and lies 1.1 Å off the site, and 4 O atoms have moved 0.6 to 0.8 Å off their sites.", "At a charge of +1 it or the atoms near it can rearrange, but the best such structure that was found misses being stable by 0.32 eV where it comes nearest: it has 1 O at 1.41 Å and 1 W at 1.88 Å, where O had 1 W at 1.80 Å, and lies 0.8 Å off the site, and 4 O atoms have moved 0.6 to 0.7 Å off their sites.", "These energies put the crystal 17 meV per atom above its competing phases of other formulas, which is within the functional's error, so it is taken as level with them, which narrows the chemical potentials' range or fixes them.", "N₂ and O₂ are taken as no richer than at 1000 K and 1 bar, and all else is at 0 K. With the Fermi level less than 1.42 eV above the valence-band top, or less than 0.37 eV below the conduction-band bottom, its energy is below zero, so it would form until it had pushed the Fermi level back."]}, "run_times": {"this_property": ["Our DFT code, r²SCAN single point (28 atoms, 30 k-points): 15 s on 4 vCPUs (Intel Xeon 6975P-C).", "Our DFT code, HSE06 single point with band energies (28 atoms, 15 k-points, bands at 5 k-points): 2.0 min on 16 vCPUs (AMD EPYC).", "Our DFT code, r²SCAN single point with band energies (28 atoms, 54 k-points, bands at 4 k-points): 16 s on 4 vCPUs (AMD EPYC 9R45).", "Our DFT code, r²SCAN DFPT Γ-point phonons, permittivity and Born charges with their ground state (28 atoms, 30 k-points, further k-points of its own for the field's response): 6 s on one H100 GPU.", "Our DFT code, r²SCAN DFPT Γ-point phonons with their ground state (28 atoms, 120 k-points): 3.7 min on 16 vCPUs (Intel Xeon).", "pydefect, finite-size charge corrections, 23 runs: 2 to 4 s each on 4 vCPUs, summing to 61 s.", "Its runs, timed or not, include those on the perfect crystal, and any on an element, but not those behind its hull of competing phases."]}}